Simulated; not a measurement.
{"stack_from_the_bottom_up": "Al3Nb(112) | about 7.5 F atoms per nm² | Al3Nb(112)", "subject": "The electrical resistance and the adhesion of a join that holds foreign atoms, such as an etch, a precursor or the air leaves, as at the floor of a via in a chip's wiring.", "series": ["Conductors on both sides of about 7.5 F atoms per nm² (what changes is the conductor)", "About 7.5 foreign atoms per nm² between two crystals of Al3Nb(112) (what changes is their element)"], "method": {"structure": "Plane-wave PAW r²SCAN in our DFT code, at 0 K, with a smooth cutoff centred on 570 eV and no spin–orbit coupling. The slab has 122 atoms and 83 Å², with vacuum beyond it and a dipole correction. Its crystals share one plane lattice, at which each bulk was relaxed along the normal. Each lead's outer planes keep that bulk's spacing, and the upper ones move as one block. The rest was relaxed with 10 k-points in the plane and 0.2 eV of Gaussian smearing, without spin.", "search": "The learned potentials PET-MAD-XS and PET-MAD proposed forms, in 1,890 relaxations and short anneals. Those varied each crystal's translation and twin, the foreign atoms' places, those of a compound's unlike atoms, and the number of each lead's atoms at its face (by whole formula units), which come from or go to its bulk. The first, independent searches ended 0.00, 0.05, 0.14 and 0.14 J/m² over PET-MAD's lowest, and others went on from their forms, so a lower one may well exist. r²SCAN relaxed 12 forms, and the lowest that kept both leads' crystals whole is given, whose start PET-MAD had put 0.05 J/m² over its own. The faces, their orientation and the repeat were chosen, and the foreign atoms were kept at the join and from forming a gas's molecules, so their loss wasn't tried.", "resistance": "Landauer transmission at zero bias between two semi-infinite perfect crystals, from plane-wave PAW DFT in our DFT code, in r²SCAN, PBEsol and LAK (the meta-GGA of Lebeda, Aschebrock and Kümmel), all on one structure. The junction's potential comes from a slab of 242 atoms, with about 15 Å or more of each crystal, k-points that span 57 Å or more, Fermi–Dirac occupations at 300 K and no search for lower electronic states. Each crystal's potential comes from a bulk run of its own. The plane waves fade out smoothly around 570 eV in r²SCAN, 510 eV in PBEsol and 570 eV in LAK. The conductance per area, G, is averaged over the electrons' energies at 300 K, with the atoms at rest, and is summed over 72 inequivalent k-points in r²SCAN, on a fixed mesh of 14×10. With G₁ and G₂ the perfect crystals' ballistic conductances, the specific resistance is 1/G − (1/G₁ + 1/G₂)/2, a formula that takes the arriving electrons' directions to be randomised. 1 fΩ m² is 10⁻¹⁵ Ω m².", "adhesion": "The work of separation is the least that was found for a cut at the join, with the foreign atoms free to take any place on either face, so a fast crack may need more. The leads' atoms only relax after each such move, though that can rebuild a face. None comes from or goes to the bulk on parting, so the faces keep any vacancies of the join. The potentials relaxed 1,232 partings, and r²SCAN their best 6. Those came from two independent searches, whose works differed by 0.04 J/m² (2.8%). They tried other places for the foreign atoms only in cuts that ran among them or within about a plane of the nearest, though then from any depth, and only relaxed the other cuts. Each half keeps the stack's plane lattice, and was shaken and relaxed by r²SCAN, with no other search for reconstructions. The energies are single points with 22 k-points and 0.15 eV of smearing, extrapolated to none, each with a search for lower electronic states, which tries other magnetic orders in r²SCAN only. PBEsol and RPBE use r²SCAN's structures, scaled evenly to their own mean volume of the two leads."}, "checks_and_errors": {"resistance": "This method missed its lab check. On sharp joins of 27 pairs of elemental metals, the main method differed from the resistances measured in cold, mostly sputtered multilayers by a factor of 1.8 on average, with 16 too high, and several off by over threefold. A magnet counted by a quarter of the sum of its two spins' resistances. Without the 4 pairs that mix most in those samples the mean factor was 1.6. Where two pairs' measurements differ by over 75%, it ordered them rightly 83% of the time. Through a layer of h-BN it was many orders of magnitude under the one measurement, whose transferred sheet may not have been in clean contact. We found no usable measurement for a conducting liner, a residue or a compound's join. As a second code, SIESTA with TBtrans repeated 88 of our smaller junctions in PBEsol, on the same structures and by the same formula. Of those, 53 had a liner or residue, and 81 were drawn at random. It gave no result on 2 more. It hadn't finished 2 more. Our DFT code's whole resistance differed from SIESTA's by a median 1.9%, and by at most 17%.", "adhesion": "Works of adhesion missed our lab check, on 12 similar pairs, nearly all with Cu. Clean cells at 0 K differed from the measurements, most of which were made hot, by 99% of their size on average (10 too high).", "our_tests_of_these_stacks": "In 12 stacks, longer leads with refined k-points moved the resistance by under 4%, but by 9% through graphene. In eight, denser k-points moved the work by under 1%. The structure is far less sure. Nearly tied forms have differed twofold in resistance. In ten such joins a repeat of 1.6 to 2 times the area, with nearly the same amount, changed the resistance by a median 11% and by up to 33%. It changed the work by a median 11% and by up to 43%, except that the weakest join's doubled. Those changes include any misses of the searches. In 12 drawn at random, a search of twice the effort from another seed ended over 0.01 J/m² lower twice and higher twice, by up to 0.09 J/m² (about 4% of a typical work). ", "limits": "A join with foreign atoms is in the lowest form that was found with the conductors' faces free to rearrange, and not as a process would leave it. Leads of one conductor are aligned or twinned, so their clean join has no ordinary grain boundary and little or no resistance, whereas two conductors' has its own. The repeat is too small for wide islands. Semilocal functionals can make an oxide or a halide conduct too well."}, "layers_in_r²SCAN": {"lower Al3Nb": {"crystal": "D022", "surface_cells": 3, "principal_strains_in_the_plane_percent": [0.0, 0.0], "strain_along_the_normal_percent": 0.0}, "F": {"atoms": {"F": 6}, "atoms_per_nm2": 7.3, "range_of_their_heights_A": 2.09}, "upper Al3Nb": {"crystal": "D022", "surface_cells": 3, "principal_strains_in_the_plane_percent": [0.0, 0.0], "strain_along_the_normal_percent": 0.0, "least_angle_between_its_closest_rows_and_those_of_the_crystal_below_deg": 0, "orientation": "the lower lead's"}, "the_conductor's_atoms_at_the_join_beyond_two_perfect_faces": -4}, "resistance": {"by_method": {"r²SCAN": {"specific_resistance_fOhm_m2": 14.3, "conductance_per_fOhm_m2": 0.04127, "perfect_crystal's_ballistic_conductance_per_fOhm_m2": 0.1, "percent_of_channels_reflected": 58.9, "change_in_the_resistance_on_every_other_k_point_percent": -5.1}, "PBEsol": {"specific_resistance_fOhm_m2": 13.0, "conductance_per_fOhm_m2": 0.04489, "perfect_crystal's_ballistic_conductance_per_fOhm_m2": 0.108, "percent_of_channels_reflected": 58.5, "program's_estimate_of_the_k_sum's_error_in_the_conductance_percent": 0.9}, "LAK": {"specific_resistance_fOhm_m2": 16.3, "conductance_per_fOhm_m2": 0.03751, "perfect_crystal's_ballistic_conductance_per_fOhm_m2": 0.0969, "percent_of_channels_reflected": 61.3, "change_in_the_resistance_on_every_other_k_point_percent": 0.2}}, "range_across_methods_as_percent_of_their_mean": 22.8, "what_it_adds_to_a_via_of_10_by_10_nm_in_r²SCAN_ohm": 143}, "adhesion": {"the weakest cut": {"work_of_separation_J_m2": {"r²SCAN": 1.33, "PBEsol": 1.5, "RPBE": 0.95}, "F_atoms_on_each_half": {"lower": 6, "upper": 0}, "outer_layers_of_each_relaxed_half_ending_at_its_face": {"lower": "9 Al + 3 Nb / 6 Al + 2 Nb / 6 F", "upper": "9 Al + 3 Nb / 9 Al + 3 Nb"}, "work_functions_of_the_parted_faces_in_r²SCAN_eV": {"lower half": 4.21, "upper half": 4.3}}}, "other_low_forms": [{"r²SCAN_energy_over_the_given_form_J_m2": 0.006, "the_conductor's_atoms_at_the_join_beyond_two_perfect_faces": 8, "r²SCAN_specific_resistance_fOhm_m2": 16.6, "spin": "Unlike the given form's, its transmission has moments of up to 0.5 μB.", "doubts": ["Some of these results are doubtful; see the notes after them."], "notes_on_the_results": {"doubts": ["In r²SCAN: a crystal has few channels. "]}}, {"r²SCAN_energy_over_the_given_form_J_m2": 0.021, "r²SCAN_specific_resistance_fOhm_m2": 16.9, "spin": "Unlike the given form's, its transmission has moments of up to 0.5 μB.", "doubts": ["Some of these results are doubtful; see the notes after them."], "notes_on_the_results": {"doubts": ["In r²SCAN: a crystal has few channels. "]}}], "with_copper_for_comparison": {"Cu(111) | about 7.5 F atoms per nm² | Cu(111)": {"specific_resistance_fOhm_m2": {"r²SCAN": 1.11, "PBEsol": 1.05, "LAK": 1.14}, "work_of_separation_J_m2": {"r²SCAN": 1.47, "PBEsol": 1.47, "RPBE": 0.62}, "notes": ["On parting, 1 Cu of the leads moved by over 1 Å (up to 2.7), and the work includes whatever that rebuilding gains."]}}, "bonds_and_charges_in_r²SCAN": {"F": {"its_atoms": {"F": {"atoms": 6}}, "their_neighbours": {"F-F": {"shortest_A": 2.36}, "F-Al": {"shortest_A": 1.74, "within_2.14_A": {"for_each_atom": 1.8, "mean_A": 1.83}}, "F-Nb": {"shortest_A": 2.2, "within_2.42_A": {"for_each_atom": 0.2, "mean_A": 2.2}}}, "the_leads'_atoms_within_its_range_of_heights": {"Nb": {"atoms": 2}, "Al": {"atoms": 6}}, "the_leads'_atoms_that_it_touches_beyond_that_range": {"Al": {"atoms": 5}, "Nb": {"atoms": 1}}}, "the leads' deeper relaxed planes": {"lower Al3Nb": {"Nb": {"atoms": 6}, "Al": {"atoms": 16}}, "upper Al3Nb": {"Al": {"atoms": 18}, "Nb": {"atoms": 6}}}}, "notes": ["From the bottom up, the repeat's layers of atoms around the F are 9 Al + 3 Nb / 9 Al + 3 Nb / 1 F / 6 Al + 5 F + 2 Nb (over 0.9 Å) / 9 Al + 3 Nb / 9 Al + 3 Nb, with 2.3, 1.1, 1.5, 2.3 and 2.3 Å between their mean heights. The plane there that the fewest bonds between the leads' atoms cross has 48% as many as in the lower crystal, counting a bond as fading from 2.79 to 3.12 Å.", "On parting, 1 Al of the leads moved by over 1 Å (up to 1.6), and the work includes whatever that rebuilding gains.", "In r²SCAN, PBEsol and LAK: a crystal has few channels. ", "r²SCAN found moments of up to 0.7 μB in the lower half, counting the slab's far faces.", "PBEsol found moments of up to 0.4 μB in the lower half, counting the slab's far faces.", "RPBE found moments of up to 0.6 μB in the lower half, counting the slab's far faces."], "structure": {"about": "The relaxed slab. Its first 24 atoms and its next 24 are perfect crystal, which the lower and the upper lead continue.", "cell_A": [[7.4268, 0.0, 0.0], [-2.9747, 11.1157, 0.0], [0.0, 0.0, 37.0]], "atoms_A": [["Nb", 5.447, 6.084, 8.792], ["Nb", 1.98, 9.789, 8.792], ["Nb", 1.487, 2.379, 8.792], ["Al", 2.723, 7.01, 8.792], ["Al", -0.744, 10.716, 8.792], ["Al", 6.191, 3.305, 8.792], ["Al", 0.744, 5.158, 8.792], ["Al", 4.703, 8.863, 8.792], ["Al", 4.211, 1.453, 8.792], ["Al", 0.0, 7.937, 8.792], ["Al", 6.934, 0.526, 8.792], ["Al", 3.467, 4.231, 8.792], ["Nb", 2.477, 5.289, 6.5], ["Nb", -0.99, 8.995, 6.5], ["Nb", 5.944, 1.584, 6.5], ["Al", -0.246, 6.216, 6.5], ["Al", 3.713, 9.921, 6.5], ["Al", 3.221, 2.51, 6.5], ["Al", 5.201, 4.363, 6.5], ["Al", 1.734, 8.068, 6.5], ["Al", 1.241, 0.658, 6.5], ["Al", 4.457, 7.142, 6.5], ["Al", 0.99, 10.847, 6.5], ["Al", 0.497, 3.437, 6.5], ["Al", 5.732, 6.009, 25.112], ["Al", 2.264, 9.714, 25.112], ["Al", 1.772, 2.304, 25.112], ["Al", 6.475, 3.23, 25.112], ["Al", 3.008, 6.935, 25.112], ["Al", -0.459, 10.64, 25.112], ["Al", 1.028, 5.082, 25.112], ["Al", 4.988, 8.788, 25.112], ["Al", 4.496, 1.377, 25.112], ["Nb", 3.752, 4.156, 25.112], ["Nb", 0.285, 7.861, 25.112], ["Nb", 7.219, 0.451, 25.112], ["Al", 1.275, 6.803, 27.404], ["Al", -2.193, 10.509, 27.404], ["Al", 4.742, 3.098, 27.404], ["Al", 2.018, 4.025, 27.404], ["Al", -1.449, 7.73, 27.404], ["Al", 5.485, 0.319, 27.404], ["Al", 3.998, 5.877, 27.404], ["Al", 0.531, 9.582, 27.404], ["Al", 0.038, 2.172, 27.404], ["Nb", -0.705, 4.951, 27.404], ["Nb", 3.254, 8.656, 27.404], ["Nb", 2.762, 1.246, 27.404], ["Nb", 5.191, 6.639, 15.738], ["Nb", 3.19, 4.705, 15.8], ["Al", 2.813, 8.003, 15.691], ["Al", 3.87, 1.887, 15.723], ["Al", 5.862, 3.937, 15.774], ["Al", 0.491, 5.712, 15.873], ["Al", 2.164, -0.011, 15.743], ["Al", 1.113, 2.84, 15.839], ["Nb", 3.934, 7.671, 13.299], ["Nb", 3.37, 0.317, 13.304], ["Nb", 0.022, 4.055, 13.505], ["Al", 1.254, 8.674, 13.291], ["Al", 0.807, 1.238, 13.357], ["Al", 4.714, 4.91, 13.406], ["Al", -0.766, 6.757, 13.323], ["Al", 3.163, 10.372, 13.371], ["Al", 2.747, 3.054, 13.454], ["Al", -1.409, 9.421, 13.466], ["Al", 5.404, 2.153, 13.471], ["Al", 2.06, 5.799, 13.42], ["Nb", 0.973, 6.877, 11.145], ["Nb", -2.486, 10.592, 11.11], ["Nb", 4.45, 3.196, 11.114], ["Al", -1.746, 7.822, 11.064], ["Al", 5.205, 0.411, 11.122], ["Al", 1.727, 4.1, 11.124], ["Al", 3.714, 5.946, 11.089], ["Al", 0.223, 9.686, 11.064], ["Al", -0.272, 2.257, 11.132], ["Al", 2.975, 8.728, 11.029], ["Al", 2.472, 1.341, 11.058], ["Al", -0.995, 5.019, 11.092], ["Al", 4.217, 3.646, 18.153], ["Al", 0.718, 7.414, 18.28], ["Al", -2.684, 11.036, 18.027], ["Al", 5.017, 0.793, 18.24], ["Al", 1.527, 4.61, 18.154], ["Al", -2.027, 8.162, 18.329], ["Al", -0.36, 2.757, 18.26], ["Al", 3.43, 6.44, 18.098], ["Al", 0.113, 10.131, 18.29], ["Nb", 2.287, 1.797, 18.153], ["Nb", -1.191, 5.447, 18.194], ["Nb", 2.795, 9.146, 18.395], ["Al", -0.19, 4.423, 20.508], ["Al", 3.781, 8.079, 20.59], ["Al", 3.25, 0.739, 20.528], ["Al", 0.554, 1.61, 20.49], ["Al", 4.486, 5.352, 20.471], ["Al", 1.061, 9.045, 20.571], ["Al", 2.512, 3.494, 20.479], ["Al", -0.924, 7.169, 20.561], ["Al", 3.036, 10.89, 20.528], ["Nb", 5.263, 2.565, 20.446], ["Nb", 1.786, 6.262, 20.525], ["Nb", -1.676, 9.956, 20.466], ["Al", 2.776, 5.195, 22.812], ["Al", -0.7, 8.919, 22.819], ["Al", 6.238, 1.507, 22.803], ["Al", 3.513, 2.43, 22.801], ["Al", 0.053, 6.123, 22.826], ["Al", 4.002, 9.837, 22.825], ["Al", 5.501, 4.285, 22.796], ["Al", 2.026, 7.983, 22.839], ["Al", 1.536, 0.579, 22.806], ["Nb", 0.795, 3.35, 22.794], ["Nb", 4.757, 7.044, 22.821], ["Nb", 1.283, 10.773, 22.825], ["F", 5.427, 1.185, 16.484], ["F", -0.202, 9.614, 16.543], ["F", -2.438, 10.535, 16.261], ["F", 6.906, 0.49, 14.449], ["F", 2.482, 9.615, 16.272], ["F", 1.048, 7.526, 15.737]]}, "run_times": ["r²SCAN relaxation of a bulk crystal, in our DFT code (4 atoms): 46 s on 16 vCPUs (AMD EPYC).", "r²SCAN relaxation of the bulk crystals on their common plane lattice, in our DFT code (4 atoms): 122 s on 16 vCPUs (Intel Xeon).", "search for the stack's forms with the learned potentials PET-MAD-XS and PET-MAD, 7 runs (122 to 134 atoms): 1,228 to 2,809 s each on 16 vCPUs (AMD EPYC, Intel Xeon).", "r²SCAN relaxation of the stack, in our DFT code, 12 runs (122 to 134 atoms): 196 to 1,264 s each on 16 vCPUs (AMD EPYC, Intel Xeon).", "r²SCAN single point of a strained bulk crystal, in our DFT code (4 atoms): 61 s on 16 vCPUs (AMD EPYC).", "r²SCAN single point, in our DFT code, 5 runs (122 to 134 atoms): 44 to 88 s each on one H100.", "r²SCAN relaxation of the stack, in our DFT code, 2 runs (122 to 134 atoms): 25 to 45 s each on one H100.", "search for the weakest cut with the learned potentials PET-MAD-XS and PET-MAD, 2 runs (122 atoms): 361 to 446 s each on 16 vCPUs (Intel Xeon).", "r²SCAN relaxation of one of the parted halves, in our DFT code, 13 runs (48 to 74 atoms): 65 to 419 s each on 16 vCPUs (AMD EPYC, Intel Xeon, Intel Xeon 6975P-C).", "r²SCAN single point, in our DFT code, 3 runs (60 to 62 atoms): 879 to 1,286 s each on 16 vCPUs (Intel Xeon, Intel Xeon 6975P-C).", "PBEsol relaxation of a bulk crystal, in our DFT code (4 atoms): 41 s on 16 vCPUs (Intel Xeon).", "PBEsol single point, in our DFT code, 2 runs (60 to 62 atoms): 295 to 712 s each on 16 vCPUs (AMD EPYC, Intel Xeon).", "RPBE relaxation of a bulk crystal, in our DFT code (4 atoms): 93 s on 16 vCPUs (Intel Xeon).", "RPBE single point, in our DFT code, 2 runs (60 to 62 atoms): 362 to 364 s each on 16 vCPUs (Intel Xeon 6975P-C).", "PBEsol single point, in our DFT code (122 atoms): 29 s on one H100.", "RPBE single point, in our DFT code (122 atoms): 33 s on one H100.", "r²SCAN transmission in our DFT code, 4 runs (242 to 254 atoms): 137 to 1,126 s each on one H100.", "PBEsol transmission in our DFT code, 2 runs (242 atoms): 111 to 418 s each on one H100.", "LAK transmission in our DFT code (242 atoms): 139 s on one H100."]}